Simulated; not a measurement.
{"material": "amorphous SiO₂/largely crystalline HfO₂ with an oxide layer of 75% Ac and 25% Pb", "family": "dipole layers between amorphous silica and largely crystalline hafnia", "design": {"dopant": "Pb", "codopant": "Ac", "share": 75}, "added_cations_1e14_per_cm2": {"Ac": 5.44, "Pb": 1.81}, "method": "Learned potentials made this structure. NEP89 quenched the two films, and PET-MAD relaxed them, and then, with every mass set to 25 u, melted the middle of the stack at 5000 K, held it at 3200 K for 4.5 ps, cooled it to 1400 K in 9 ps and then to 100 K, and relaxed it. r²SCAN at 500 eV (PAW, Γ point, dipole correction) then relaxed it for up to 12 steps, towards 0.12 eV/Å. Atoms tagged 0 stayed where the potentials put them, and those tagged 2 moved as one body. The undoped stacks' and crystalline oxides' values were calculated beforehand in the DFT code, with the same PAW files. A threshold shift is the vacuum step of a blank, which is the same stack with a layer of HfO₂, less this stack's.", "check_against_measurements": "This method missed its check: for six elements, differences between mean shifts were 0.32 V off, where 0.25 was allowed and predicting no change gives 0.44. That supports a large change's direction, and not its size. The other quantities are unchecked. No measured shift was compared for Ac. No measured shift was compared for Pb.", "limits": "There is no silicon channel, gate metal or fixed charge, and the layer was put at the interface by hand. The potentials have no explicit long-range electrostatics. PET-MAD's energies favour large dipoles more than r²SCAN's do, so it probably exaggerates differences between layers. The slab's free faces can set its gap. The melt's height is fixed by an assumed volume for each oxide, which the added thickness mostly repeats.", "note": "This is one small glass. Its step scatters from glass to glass by 0.6 to 1.2 V, depending on the layer, so only the mean of many is a prediction. A state's shares are as the DFT code divides it among the atoms, and another division would give other shares.", "zero_of_the_shifts": "The blank only adds HfO₂ to HfO₂, which should shift nothing, yet its vacuum step lies 0.26 ± 0.05 V from that of the stack with no layer, for an unknown cause. So the zero of these shifts is unsure by about that much, and those from the blank were mostly more negative than the measured ones.", "threshold_shift_of_all_cells_V": {"mean": -0.815, "standard_error": 0.072, "cells": 127, "mean_from_the_stack_with_no_layer": -0.549}, "r2SCAN": {"vacuum_step_hafnia_less_silica_eV": -0.907, "slab_gap_eV": 3.511, "highest_filled_state_shares": {"O": 0.96, "Si": 0.0, "Hf": 0.04, "Ac": 0.0, "Pb": 0.0}, "lowest_empty_state_shares": {"O": 0.41, "Si": 0.02, "Hf": 0.04, "Ac": 0.13, "Pb": 0.4}, "threshold_shift_V": -0.988, "largest_force_left_eV_per_angstrom": 0.074, "dopants": {"Ac": {"effective_coordination_number": 5.71, "oxygen_bond_angstrom": 2.522, "share_of_its_oxygens_on_Si": 0.48, "share_of_its_oxygens_on_Hf": 0.6}, "Pb": {"effective_coordination_number": 2.97, "oxygen_bond_angstrom": 2.289, "share_of_its_oxygens_on_Si": 0.71, "share_of_its_oxygens_on_Hf": 0.29}}, "Si_O_Si_bridges": 42, "oxygens_on_one_Si": 12, "O_O_bonds": 0}, "structure_from_the_learned_potentials": {"cell_angstrom": [10.5, 10.5, 30.0], "elements": "O O O O Si Si O Si Si Si Si O O Si O O O O Si O O O Si O O O Si Si O Si Si Si Si O O O O Si O O O Si O Si O O O O Si O O O O O O Si Si O Si O O O O O Si O O O O Si O O Hf O O O O O O O O O O O O O O Hf O Hf O Hf O O Hf O O O O O Hf Hf O Hf O O O O O Hf O Hf Hf Hf O Hf O Hf O Hf O O O O O O Hf Hf Hf O Hf O O O Hf Hf Hf O O O O Hf Hf O Ac O Ac Pb Ac O O O O O Ac O O Ac Pb O O Ac O", "tags": "1110011010111111010010010010010001010111011110111000001101001110101001011121111211222112221122121211212122222221122212121212111222121121211211121111111111111111111", "positions_angstrom": [[1.884, 2.939, 10.304], [2.791, 6.049, 13.426], [0.176, 6.326, 13.589], [1.158, 9.436, 7.351], [10.282, 9.322, 8.157], [8.246, 3.671, 11.872], [2.534, 0.387, 10.375], [3.871, 9.848, 6.665], [1.415, 5.372, 12.982], [7.702, 5.45, 6.617], [3.918, 0.183, 9.553], [4.0, 7.162, 10.869], [1.366, 5.26, 11.361], [9.21, 8.863, 10.936], [6.653, 9.873, 12.821], [8.909, 2.292, 12.484], [6.388, 6.367, 6.418], [10.372, 1.391, 10.479], [8.786, 3.986, 9.01], [4.925, 8.612, 6.495], [10.281, 4.424, 9.43], [4.45, 1.598, 8.987], [5.206, 7.167, 7.178], [7.566, 0.895, 10.819], [5.641, 7.363, 8.743], [8.546, 9.056, 5.577], [6.565, 5.769, 12.722], [4.771, 2.083, 7.473], [7.656, 3.997, 5.882], [1.319, 4.419, 9.958], [1.164, 9.407, 5.739], [3.706, 4.853, 8.073], [9.131, 0.048, 5.98], [4.768, 5.01, 9.332], [3.899, 6.18, 7.138], [7.955, 3.509, 10.312], [9.299, 10.493, 7.61], [9.374, 6.331, 12.642], [5.81, 0.311, 15.109], [5.468, 6.047, 13.839], [9.624, 7.906, 7.697], [9.092, 1.043, 11.401], [3.13, 9.157, 15.63], [6.658, 10.067, 11.174], [5.156, 10.121, 10.544], [0.422, 7.996, 5.331], [1.54, 1.384, 12.521], [6.361, 6.186, 11.177], [5.158, 6.458, 10.032], [3.931, 3.467, 7.242], [6.352, 2.299, 7.341], [4.395, 0.877, 6.43], [0.125, 0.099, 5.274], [2.744, 9.601, 5.48], [7.613, 8.87, 10.582], [1.483, 1.505, 10.941], [9.46, 7.758, 6.061], [9.416, 10.072, 12.058], [7.792, 2.586, 6.688], [8.871, 6.288, 5.841], [9.336, 4.827, 12.059], [7.926, 6.509, 13.364], [9.596, 7.431, 11.512], [8.246, 1.367, 5.698], [7.093, 10.056, 14.419], [8.867, 2.793, 7.899], [1.355, 4.02, 13.869], [2.251, 5.004, 8.772], [7.91, 5.144, 8.222], [1.891, 9.093, 16.628], [3.472, 9.816, 8.253], [10.252, 9.24, 9.767], [3.967, 6.074, 17.958], [8.678, 4.492, 16.153], [1.451, 9.553, 24.724], [1.958, 6.214, 18.739], [0.395, 3.198, 20.705], [2.84, 5.732, 16.326], [8.624, 6.049, 21.073], [6.694, 6.055, 24.726], [2.512, 8.865, 18.137], [1.589, 0.892, 19.646], [1.766, 7.803, 22.907], [9.509, 9.558, 24.674], [9.505, 6.062, 24.681], [0.109, 8.442, 19.816], [8.371, 2.333, 21.1], [5.546, 0.806, 24.295], [4.296, 4.313, 22.714], [8.138, 6.059, 23.204], [5.405, 10.012, 20.225], [10.449, 1.283, 20.735], [4.296, 0.806, 22.709], [7.021, 4.308, 22.911], [8.688, 7.76, 20.055], [7.02, 0.807, 22.91], [7.411, 3.994, 19.194], [4.252, 6.065, 24.672], [2.319, 6.116, 21.143], [5.237, 7.379, 17.118], [5.55, 4.307, 24.298], [7.254, 0.614, 20.027], [7.02, 7.807, 22.913], [2.279, 4.312, 20.216], [1.769, 0.806, 22.906], [9.548, 0.807, 22.72], [9.508, 2.557, 24.675], [6.695, 9.557, 24.726], [1.766, 4.309, 22.901], [2.884, 9.555, 23.19], [4.253, 9.558, 24.663], [3.738, 0.861, 20.384], [5.279, 8.16, 20.86], [0.303, 0.805, 24.301], [9.547, 4.309, 22.721], [5.545, 7.806, 24.299], [6.723, 7.392, 19.906], [0.304, 4.306, 24.302], [1.139, 0.078, 16.637], [0.301, 7.804, 24.305], [2.987, 9.477, 21.045], [1.45, 6.052, 24.725], [8.128, 9.559, 21.023], [1.45, 2.559, 24.718], [4.072, 7.411, 19.589], [1.88, 3.635, 18.366], [1.912, 1.809, 17.688], [2.886, 6.057, 23.193], [8.136, 9.557, 23.203], [4.253, 2.558, 24.663], [5.639, 3.32, 18.643], [6.694, 2.557, 24.722], [3.858, 1.364, 18.346], [6.968, 2.294, 17.289], [8.138, 2.557, 23.201], [2.007, 7.89, 19.99], [2.885, 2.558, 23.188], [3.038, 2.616, 21.078], [7.18, 10.186, 18.289], [9.548, 7.804, 22.72], [5.277, 4.624, 16.984], [9.052, 4.196, 20.569], [8.787, 3.236, 17.629], [4.295, 7.805, 22.711], [0.574, 1.822, 14.529], [6.928, 4.14, 12.7], [3.745, 4.262, 14.881], [3.87, 7.914, 12.922], [7.179, 6.499, 16.251], [7.446, 8.752, 15.305], [8.333, 0.625, 14.759], [8.718, 7.485, 17.994], [5.673, 1.938, 20.104], [4.214, 4.57, 19.4], [0.53, 5.776, 16.918], [10.341, 2.239, 16.93], [9.243, 1.022, 19.187], [9.262, 9.778, 17.204], [6.797, 2.35, 15.078], [9.816, 4.585, 18.758], [0.611, 8.118, 16.384], [4.956, 9.747, 17.199], [2.551, 2.352, 15.84]]}, "structure_after_r2SCAN": {"cell_angstrom": [10.5, 10.5, 30.0], "elements": "O O O O Si Si O Si Si Si Si O O Si O O O O Si O O O Si O O O Si Si O Si Si Si Si O O O O Si O O O Si O Si O O O O Si O O O O O O Si Si O Si O O O O O Si O O O O Si O O Hf O O O O O O O O O O O O O O Hf O Hf O Hf O O Hf O O O O O Hf Hf O Hf O O O O O Hf O Hf Hf Hf O Hf O Hf O Hf O O O O O O Hf Hf Hf O Hf O O O Hf Hf Hf O O O O Hf Hf O Ac O Ac Pb Ac O O O O O Ac O O Ac Pb O O Ac O", "tags": "1110011010111111010010010010010001010111011110111000001101001110101001011121111211222112221122121211212122222221122212121212111222121121211211121111111111111111111", "positions_angstrom": [[1.819, 2.984, 10.339], [2.676, 6.066, 13.328], [0.064, 6.392, 13.535], [1.158, 9.436, 7.351], [10.282, 9.322, 8.157], [8.168, 3.706, 11.84], [2.443, 0.445, 10.282], [3.871, 9.848, 6.665], [1.28, 5.425, 12.903], [7.702, 5.45, 6.617], [3.858, 0.205, 9.546], [3.943, 7.178, 10.836], [1.26, 5.372, 11.279], [9.14, 8.907, 10.89], [6.536, 9.849, 12.724], [8.833, 2.321, 12.422], [6.388, 6.367, 6.418], [10.272, 1.44, 10.38], [8.786, 3.986, 9.01], [4.925, 8.612, 6.495], [10.267, 4.448, 9.381], [4.45, 1.598, 8.987], [5.206, 7.167, 7.178], [7.466, 0.932, 10.76], [5.641, 7.363, 8.743], [8.546, 9.056, 5.577], [6.472, 5.778, 12.711], [4.771, 2.083, 7.473], [7.656, 3.997, 5.882], [1.286, 4.458, 9.943], [1.164, 9.407, 5.739], [3.706, 4.853, 8.073], [9.131, 0.048, 5.98], [4.762, 5.018, 9.324], [3.899, 6.18, 7.138], [7.917, 3.512, 10.276], [9.299, 10.493, 7.61], [9.252, 6.382, 12.607], [5.46, 0.341, 14.908], [5.347, 6.034, 13.804], [9.624, 7.906, 7.697], [8.999, 1.089, 11.316], [2.679, 9.191, 15.407], [6.582, 10.083, 11.104], [5.069, 10.121, 10.515], [0.422, 7.996, 5.331], [1.401, 1.327, 12.456], [6.309, 6.211, 11.166], [5.116, 6.478, 10.031], [3.931, 3.467, 7.242], [6.352, 2.299, 7.341], [4.395, 0.877, 6.43], [0.125, 0.099, 5.274], [2.744, 9.601, 5.48], [7.561, 8.927, 10.472], [1.378, 1.525, 10.895], [9.46, 7.758, 6.061], [9.328, 10.13, 11.994], [7.792, 2.586, 6.688], [8.871, 6.288, 5.841], [9.235, 4.883, 12.003], [7.816, 6.538, 13.344], [9.482, 7.472, 11.472], [8.246, 1.367, 5.698], [6.8, 10.104, 14.341], [8.867, 2.793, 7.899], [1.143, 4.039, 13.708], [2.251, 5.004, 8.772], [7.91, 5.144, 8.222], [1.442, 9.164, 16.411], [3.472, 9.816, 8.253], [10.243, 9.253, 9.76], [3.473, 6.189, 17.768], [8.13, 4.377, 15.99], [0.943, 9.737, 24.565], [1.452, 6.347, 18.571], [-0.112, 3.331, 20.585], [2.386, 5.736, 16.16], [8.158, 6.216, 20.912], [6.186, 6.238, 24.568], [2.055, 8.998, 17.936], [1.078, 1.035, 19.508], [1.258, 7.986, 22.748], [9.001, 9.742, 24.515], [8.997, 6.246, 24.522], [-0.375, 8.696, 19.664], [7.86, 2.493, 20.955], [5.038, 0.989, 24.136], [3.788, 4.496, 22.555], [7.63, 6.242, 23.046], [4.926, 10.186, 20.092], [9.918, 1.432, 20.555], [3.788, 0.989, 22.55], [6.513, 4.491, 22.752], [8.211, 7.938, 19.921], [6.512, 0.99, 22.752], [6.917, 4.133, 19.048], [3.744, 6.249, 24.513], [1.849, 6.309, 20.976], [4.757, 7.475, 16.938], [5.042, 4.49, 24.14], [6.758, 0.77, 19.835], [6.512, 7.991, 22.754], [1.799, 4.483, 20.056], [1.261, 0.989, 22.748], [9.04, 0.99, 22.562], [9.0, 2.74, 24.517], [6.186, 9.741, 24.568], [1.258, 4.493, 22.742], [2.376, 9.738, 23.032], [3.745, 9.741, 24.505], [3.262, 1.03, 20.242], [4.72, 8.332, 20.686], [-0.205, 0.988, 24.143], [9.039, 4.493, 22.563], [5.037, 7.99, 24.14], [6.245, 7.621, 19.837], [-0.204, 4.489, 24.143], [0.71, 0.163, 16.443], [-0.207, 7.987, 24.146], [2.515, 9.616, 20.879], [0.942, 6.235, 24.566], [7.717, 9.812, 20.87], [0.942, 2.742, 24.559], [3.585, 7.579, 19.37], [1.409, 3.755, 18.238], [1.439, 1.927, 17.558], [2.378, 6.24, 23.034], [7.628, 9.74, 23.044], [3.745, 2.741, 24.504], [5.148, 3.438, 18.532], [6.186, 2.74, 24.564], [3.405, 1.495, 18.23], [6.438, 2.323, 17.233], [7.63, 2.74, 23.042], [1.511, 8.056, 19.757], [2.377, 2.742, 23.03], [2.533, 2.781, 20.927], [6.752, 10.217, 18.178], [9.04, 7.987, 22.562], [4.833, 4.738, 16.885], [8.536, 4.352, 20.398], [8.337, 3.203, 17.55], [3.787, 7.989, 22.552], [0.26, 1.787, 14.403], [6.841, 4.149, 12.655], [3.465, 4.23, 14.796], [3.771, 7.925, 12.924], [6.739, 6.506, 16.215], [7.134, 8.802, 15.23], [8.005, 0.709, 14.7], [8.296, 7.536, 17.921], [5.179, 2.109, 20.026], [3.717, 4.718, 19.259], [0.076, 5.758, 16.706], [9.978, 2.402, 16.744], [8.73, 1.339, 18.938], [8.852, 9.816, 17.039], [6.468, 2.428, 14.989], [9.33, 4.626, 18.586], [0.173, 8.171, 16.203], [4.502, 9.861, 17.024], [2.21, 2.406, 15.769]]}, "run_times": ["melt and quench of 2 cells with the learned potential PET-MAD, 64 runs (163 atoms): 2,033 to 6,212 s each on 4 vCPUs (AMD EPYC, Intel Xeon).", "r²SCAN relaxation, 128 runs (163 atoms): 341 to 1,994 s each on 16 vCPUs (AMD EPYC, Intel Xeon).", "HSE06 single point, 4 runs (163 atoms): 802 to 1,280 s each on 16 vCPUs (AMD EPYC, Intel Xeon)."]}